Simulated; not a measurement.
{"formula": "Ca8PdPt5", "space_group": "I-4", "property": "plasma frequency and Fermi velocity", "method": {"name": "r²SCAN", "program": "The DFT code and BoltzTraP2 26.3.1", "known_error": "In our tests on 28 metals, its plasma frequencies missed the measured ones by 13% in the median and were mostly too high, most of all in the magnets Fe and FeSn, at 1.7 and 2.6 times the measured."}, "notes": ["BoltzTraP2 interpolated the bands from 242 irreducible k-points. The sums over the Fermi surface are at 300 K, without spin–orbit coupling. The plasma frequency is Drude's, unscreened. All electrons are taken to have one mean free path λ, which isn't calculated. Correlations that make electrons heavier are left out."], "values": {"plasma_frequency_eV": 3.06, "rms_fermi_velocity_1e5_m_per_s": 5.18, "resistivity_times_mean_free_path_1e-16_ohm_m2": 28.6, "lowest_plasma_frequency_eV": 3.01, "highest_plasma_frequency_eV": 3.08, "resistivity_times_mean_free_path_along_best_axis_1e-16_ohm_m2": 28.2, "resistivity_times_mean_free_path_along_worst_axis_1e-16_ohm_m2": 29.4}, "structure": {"cell": {"a": 8.725, "c": 8.755}, "sites": [["Ca", "8g", 0.0691, 0.3214, 0.9466], ["Ca", "8g", 0.0715, 0.1817, 0.3107], ["Pd", "2a", 0, 0, 0], ["Pt", "2c", 0, 0.5, 0.25], ["Pt", "8g", 0.1275, 0.2501, 0.629]], "relaxed_in": "r²SCAN", "starting_structure": "a calculated one from the Alexandria database"}, "ground_state": {"method": "r²SCAN", "program": "dft", "energy_above_hull_meV_per_atom": 66, "magnetic_order": "none"}, "notes_on_the_results": {"notes": ["The plasma frequency is 3.08 eV in the ab plane and 3.01 along c, with a root mean square of 3.06. On their own k-mesh, these sums have 0.32 states per eV and atom at the Fermi level.", "The resistivity times λ is 28.2 × 10⁻¹⁶ Ω m² in the ab plane and 29.4 along c, with a harmonic mean of 28.6."]}, "run_times": {"this_property": ["r²SCAN single point with band energies, 5 runs (14 atoms, 192 k-points): from 28 s (bands at 36 k-points) to 83 s (bands at 320 k-points) on 16 vCPUs (Intel Xeon), summing to 5.3 min.", "BoltzTraP2, band interpolation and Boltzmann transport, 3 runs (14 atoms, 6 bands): from 3 s (36 irreducible k-points) to 3 s (242 irreducible k-points) on 4 vCPUs (AMD EPYC), summing to 9 s.", "Together these used 85 vCPU-minutes."]}}